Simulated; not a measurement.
{"formula": "Au3In", "space_group": "Pmmn", "property": "surface energy and work function", "of": {"face": "(0 1 0)", "termination": "half a plane of AuIn, with 2 Au at 1.50 Å beneath it as cut"}, "method": {"name": "r²SCAN on a slab", "program": "dft", "known_error": "In our r²SCAN tests, work functions were 0.2 eV too low on average and up to 0.7 (37 faces of 16 crystals), and five elements' mean surface energies within 21% of measurement; compounds' are untested."}, "notes": ["The surface stress is rough: in our test on one face of a metal, it went from 0.8 to 1.9 N/m with the mesh and the thickness.", "The cut leaves half of one plane on each side, and a face that ends in a whole plane can have very different values.", "The cut breaks 24.5 Au–Au (2.94 to 3.02 Å) and 24.5 Au–In (2.92 to 3.02 Å) bonds per nm², for the two new faces together.", "The slab is bare and stoichiometric. A learned potential (PET-OMat) chose its cut and starting positions, from which r²SCAN relaxed it. A reconstruction may have been missed, and no other thickness was tried.", "The values leave out spin–orbit coupling."], "caution": "The crystal's structure or ground state is in some doubt; see the notes after the results.", "values": {"surface_energy_J_per_m2": 0.67, "work_function_eV": 4.66, "tensile_surface_stress_averaged_over_directions_N_per_m": 1.0, "outer_atoms_move_out_from_slab_middle_A": {"In": -0.18, "Au": -0.3}}, "structure": {"origin_choice": 2, "cell": {"a": 4.729, "b": 6.001, "c": 5.186}, "sites": [["Au", "2a", 0.25, 0.25, 0.1626], ["Au", "4e", 0.25, 0.0017, 0.6658], ["In", "2b", 0.25, 0.75, 0.1702]], "relaxed_in": "r²SCAN", "starting_structure": "a measured one from the Crystallography Open Database", "slab": {"atoms": 48, "thickness_A": 18.0, "surface_cell": {"a": 4.73, "b": 10.37, "gamma": 90.0}}}, "ground_state": {"method": "r²SCAN", "program": "dft", "energy_above_hull_meV_per_atom": 1, "magnetic_order": "none"}, "notes_on_the_results": {"notes": ["Another cut of this face gives 0.77 J/m², as the mean of its two sides.", "Another cut of this face gives 0.72 J/m².", "The remaining notes are on the crystal's structure and ground state.", "Learned potentials relaxed some other structures of this formula and put them higher, and DFT didn't calculate them, so one may still be lower."]}, "run_times": {"this_property": ["The learned potential PET-OMat, first guess at the structure, which DFT may not use (8 atoms): 9 s on 4 vCPUs (AMD EPYC).", "The learned potential PET-OMat, screening and relaxations of candidate slabs, 3 runs (at most 112 atoms): from 23 s (1 face) to 3.9 min (12 faces) on 16 vCPUs (AMD EPYC), summing to 6.5 min.", "r²SCAN relaxation in a fixed cell, 6 runs (cell with vacuum): from 87 s (24 atoms, 42 k-points, 4 steps) to 39 min (48 atoms, 32 k-points, 7 steps) on 16 vCPUs (AMD EPYC), summing to 63 min.", "r²SCAN single point, 10 runs: from 11 s (8 atoms, 1,404 k-points) to 5.3 min (48 atoms, 72 k-points, cell with vacuum) on 16 vCPUs, summing to 15 min.", "Together these used 22 vCPU-hours.", "These runs were for 6 cuts of its faces together."]}}